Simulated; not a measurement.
{"formula": "KBa4(BO3)3", "space_group": "Ama2", "property": "refractive index and optical absorption", "method": {"name": "r²SCAN by independent particles, moved to HSE06's gap, without excitons, local fields, phonons or spin–orbit coupling", "program": "dft", "known_error": "In our tests on 54 crystals with direct gaps over 1.2 eV, it missed the refractive index measured below the gap by 3% on average, while Abbe numbers were about a quarter too high, and absorption near the edge was often only half the measured."}, "notes": ["The remaining notes are on the crystal's structure and ground state.", "The gap in r²SCAN is typically 20 to 30% too narrow, by our tests."], "structure": {"cell": {"a": 11.514, "b": 12.566, "c": 7.387}, "sites": [["K", "4b", 0.25, 0.075, -0.0062], ["Ba", "4a", 0, 0, 0.4097], ["Ba", "4b", 0.25, 0.3626, 0.1906], ["Ba", "8c", 0.0324, 0.2839, 0.5602], ["B", "4a", 0, 0, 0.8409], ["B", "4b", 0.25, 0.1275, 0.3762], ["B", "4b", 0.25, 0.3321, 0.7796], ["O", "4a", 0, 0, 0.0278], ["O", "4b", 0.25, 0.0513, 0.5079], ["O", "4b", 0.25, 0.3584, 0.5983], ["O", "8c", 0.0243, 0.4069, 0.2467], ["O", "8c", 0.1464, 0.1669, 0.3011], ["O", "8c", 0.1461, 0.3162, 0.873]], "relaxed_in": "r²SCAN", "starting_structure": "a guess, made by putting other elements into another crystal's structure, and relaxing or resizing it with learned potentials"}, "values": {"refractive_index_at_long_wavelengths": 1.74, "electronic_permittivity": 3.02, "refractive_index_at_589_nm": 1.76, "refractive_index_at_589_nm_by_polarisation": {"along a": 1.75, "along b": 1.75, "along c": 1.77}, "birefringence_at_long_wavelengths": 0.025, "birefringence_at_589_nm": 0.026, "abbe_number": 53, "onset_of_direct_absorption_at_1_per_μm_eV": 6.21, "onset_above_band_gap_eV": 0.73, "onset_of_direct_absorption_at_10_per_μm_eV": 6.95, "direct_absorption_at_589_nm_per_μm": 0, "efficiency_of_an_ideal_solar_cell_0.5_μm_thick_by_direct_absorption_percent": 0.0}, "ground_state": {"method": "r²SCAN", "program": "dft", "energy_above_hull_meV_per_atom": 0, "magnetic_order": "none"}, "notes_on_the_results": {"notes": ["Every transition is moved up by 1.01 eV, which makes the least direct gap 5.47 eV, as in HSE06. That is also its band gap.", "The transition across r²SCAN's least direct gap, at Γ, is weak: its Kane energy 2|p|²/m is 0.04 eV, as a mean over polarisations (0.12 along a, 0.00 along b and 0.00 along c). The first transition at that point whose mean Kane energy is 1 eV or more lies 1.94 eV higher.", "Direct absorption that is under 1 per μm, but can still matter in a thick piece, begins at the least direct gap of 5.47 eV.", "Some polarisation reaches 1 per μm at 5.75 eV, and at 6.41 eV all of them do, a spread of 0.66 eV. By axis, it is first reached at 5.75 eV along a, 6.41 eV along b and 6.40 eV along c.", "Up to 12 eV, the mean ε₂, smoothed by 0.1 eV, has a peak of 3.4 at 9.8 eV.", "The onsets share the error of HSE06's gap. In our tests on crystals other than halides to which it gave 4 to 6 eV, HSE06 missed 14 measured band gaps by 0.4 eV on average, nearly always too narrow, and 28 edges of absorption by as much, either way."]}, "run_times": {"this_property": ["HSE06 single point with band energies (34 atoms, 16 k-points, bands at 4 k-points): 1.9 min on 16 vCPUs (Intel Xeon).", "r²SCAN single point with independent-particle optics (34 atoms, 32 k-points, 262 bands, k·p interpolation between the k-points): 4.5 min on 4 vCPUs (Intel Xeon).", "r²SCAN single point with independent-particle optics (34 atoms, 32 k-points, 1 k-point for the optics, 102 empty bands): 2.1 min on 4 vCPUs (Intel Xeon).", "Together these used 57 vCPU-minutes."]}}